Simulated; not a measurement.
{"reaction": "[NbO(OH)₃(H₂O)₂] + C₄H₆O₆ ⇌ [Nb(C₄H₄O₆)(OH)₃(H₂O)] + 2 H₂O", "what": "Exchange of hydroxide, oxide or water for C₄H₆O₆, to give Nb(V) with 1 × L-tartrate, at a net charge of 0", "ligand": {"name": "L-tartrate", "as_a_neutral_molecule": "C₄H₆O₆", "SMILES_without_its_movable_protons,_and_with_its_donors_numbered": "[O-:2]C(=[O:3])[C@H]([O-:1])[C@@H]([O-:6])C([O-:4])=[O:5]"}, "about": "An equilibrium in water at 25 °C and infinite dilution, of the sort that decides what wet etches, cleans and polishes dissolve and keep in solution. A complex here has one central atom, and is given in its lowest form found, with whatever number of bound waters that has. Ions and ligands are crossed to fill series, so many of these species would really precipitate, polymerise or react further, or form too slowly to be seen, and none of that is considered.", "series": ["Exchange of hydroxide, oxide or water for C₄H₆O₆, to give M(V) with 1 × L-tartrate, at a net charge of 0", "Exchange of hydroxide, oxide or water for L, with a charge of 0, to give Nb(V) with 1 × L, at a net charge of 0", "Exchange of hydroxide, oxide or water for C₄H₆O₆, to give Nb(V) with n × L-tartrate, at a net charge of 0", "Exchange of hydroxide, oxide or water for C₄H₆O₆, to give Nb(V) with 1 × L-tartrate, at a net charge of q"], "method": {"solvent": "There are two models of the water, both inside a continuum. The fuller one gives each solute 12 explicit outer waters, beyond any that are bound to its centre. The other has no outer waters. The continuum has no hydrogen bonds, and hydrates small or highly charged ions too weakly, so without outer waters a reaction that neutralises charge is often too favourable by many powers of ten.", "structures": "The learned potential OrbMol-v2, with a cheap continuum and corrections from DFT, searched the number of bound waters, the donors, the protons' places, the shape and the conformation. The lowest forms were then relaxed in B3LYP-D4 by PySCF, in C-PCM water with SMD's radii, with def2-SVP on H to F, def2-TZVP on heavier atoms (less the main groups' f functions), and diffuse functions on N, chalcogens and halogens. They were ranked by their free energy in ωB97M-V, the main method, less 8 kJ/mol for each bound water, which is our estimate of its gain from outer waters. The lowest was given outer waters, as were any close second and any likely form with one or two more bound waters, which may last only among outer ones. The lowest of those was then taken, by that method and the potential's vibrations, or by DFT's own where those were in doubt. It's used in every method. The model with no outer waters uses the form from which that cluster was begun, which needn't be its own lowest. Except under its clusters, a species is described below as it is with no outer waters.", "outer_waters": "The learned potential searched about 250 arrangements of the outer waters on that form, and B3LYP-D4 relaxed the whole of the likeliest cluster in which the solute keeps its protons and ligands. Its vibrations are from one-sided differences of DFT's forces, less the potential's estimate of their anharmonic error. A solute X has the chemical potential of X(H₂O)₁₂, less that of (H₂O)₁₂ at a twelfth of the liquid's concentration. One minimum so stands for the liquid's many arrangements. Bound waters may come off as it relaxes, which leaves more than 12 outer ones, and those further ones are subtracted at water's own chemical potential. The solute's conformation isn't searched again among the waters, so it may keep an inner hydrogen bond that they would really open. A free ligand, or an ion with only water's ligands, usually has the mean of two or three independent searches. Any CCSD(T) value with outer waters is ωB97M-V's, plus what CCSD(T) changes in the reaction without them, in which each proton is for this counted as H₃O⁺ less H₂O. There is none if a species has another form among the waters.", "free_energies": "All methods share the terms for nuclear motion: a rigid rotor with B3LYP-D4's unscaled harmonic vibrations, from differences of its forces, with Grimme's free-rotor entropy for modes under about 100 cm⁻¹. Small imaginary wavenumbers, which waters' nearly free turns often give, count as real. The terms include the spin's multiplicity and the symmetry number, which for a complex and its clusters is that of its donors on the nearest ideal polyhedron, halved if it's chiral and its ligand isn't. A linear complex has the whole molecule's, if that is larger. Other forms, conformers and orbital degeneracy aren't counted. Solutes are at 1 mol/L, and water is the pure liquid.", "stand_ins": "So it searched again, with a closed-shell element standing in for the centre, for the outer waters of [NbO(OH)₃(H₂O)₂], and for the outer waters of [Nb(C₄H₄O₆)(OH)₃(H₂O)]. DFT relaxed both results with the real element, and the second was taken if it was clearly lower or a new form.", "energies": "Final energies are single points by PySCF, in the def2-TZVPD basis with density fitting, in SMD's continuum of water at 25 °C, with SMD18's radii for Br and I and at least 2 Å for each metal. Elements past Kr have def2's scalar-relativistic core potentials, and there is no other relativity, no spin–orbit coupling and no counterpoise correction. The second continuum is C-PCM, with 1.2 times the van der Waals radii (1.32 Å for H, and at least 2.4 Å for metals) and no surface tensions. The values in a vacuum are on the same structures. There most ions with two or more negative charges don't bind their last electrons, which only the basis holds in. CCSD(T) is a composite estimate of its basis limit in a vacuum, with ωB97M-V's solvation energy added: Hartree–Fock in quadruple zeta, MP2's correlation extrapolated from triple and quadruple zeta (both by PySCF), and Psi4's DLPNO-CCSD(T) less its local MP2 in triple zeta, with its normal cut-offs, but for a tight one on pairs and looser ones on triples. The bases are jun-cc-pV(n+d)Z for H, B to F and Al to Cl, cc-pwCVnZ for the d block, and aug-cc-pwCVnZ less its highest diffuse shell for the heavier p block, with core potentials from Cu on. The d block's outer cores and the heavier p block's d shells are correlated, and other cores are frozen. On 14 small reactions of ours, the local approximation was 0.014 eV (0.6% of their mean size) from canonical CCSD(T) on average, and at most 0.04 eV (3%), and bound every complex a little too weakly. The local approximation can err more for a metal's oxo ions than for other species. On seven such reactions it was within 0.04 eV of canonical CCSD(T) for four, and off by 1.0, 2.2 and 2.3 powers of ten for the rest, the last being for HMnO₄'s pKa with no outer waters, which it puts at −2.0 against the canonical −4.3 (about 50% off).", "water": "With outer waters, a water molecule's chemical potential is the step from (H₂O)₁₂ to (H₂O)₁₃, by the means of about 16 searches of each. Without them, it's that of one molecule in the continuum, at 55.34 mol/L.", "properties": "Charges, spins and Wiberg's bond orders are of ωB97M-V's orbitals in SMD, in intrinsic atomic orbitals that are built on the free atoms' Hartree–Fock orbitals. The frontier levels are that calculation's too, where the lowest empty one is often a diffuse state, and the dipole is about the centre of mass.", "tests": "Of 464 species that were searched again with twice the starts, 13 came out over 14 kJ/mol lower with outer waters, which is 2.5 powers of ten in a constant, and 13 as much higher. The largest fall was 25 kJ/mol. Of 925 searches of outer waters on ions that had several, 1 ended over 25 kJ/mol above their middle one, or the lower of two. Such a stray is left out, but wouldn't be noticed in a complex with a ligand, which nearly always has only one. In 189 reactions with no outer waters, ωB97M-V/def2-QZVPPD was 2.9 kJ/mol from the main method on average (4.2% of their free energies' mean size). In 189 reactions with no outer waters, ωB97M-V by Psi4 was 0.9 kJ/mol from the main method on average (1.3% of their free energies' mean size).", "runs": "The runs below include those on rival forms, whose warnings needn't apply to the forms that are used."}, "results": [{"model": "with 12 outer waters", "equation": "[NbO(OH)₃(H₂O)₂] + C₄H₆O₆ ⇌ [Nb(C₄H₄O₆)(OH)₃(H₂O)] + 2 H₂O", "known_error": "We found too few measured constants of this sort to check it. As a rough guide, this is the check of our binding constants. Against 553 binding constants that were measured, or follow from measured constants, ωB97M-V's values with 12 outer waters were 2.5 powers of ten off on average (50% of their mean size), with a mean error of +1.8.", "scatter": "Independent searches of one solute's outer waters scatter by about 6 kJ/mol, which here is a standard deviation of about 1.4 in the value.", "log₁₀ K of exchange": {"ωB97M-V": 6.2, "PBE0-D3(BJ)": 7.7, "r²SCAN-D4": 7.0}}, {"model": "with no outer waters", "equation": "[NbO(OH)₃(H₂O)₂] + C₄H₆O₆ ⇌ [Nb(C₄H₄O₆)(OH)₃(H₂O)] + 2 H₂O", "known_error": "We found too few measured constants of this sort to check it. As a rough guide, this is the check of our binding constants. Against 553 binding constants that were measured, or follow from measured constants, ωB97M-V's values with no outer waters were 9.3 powers of ten off on average (185% of their mean size), with a mean error of +9.3.", "log₁₀ K of exchange": {"ωB97M-V": 6.5, "PBE0-D3(BJ)": 7.7, "r²SCAN-D4": 8.0, "LC-ωPBE-D3(BJ)": 7.5}, "in_another_continuum": {"ωB97M-V in C-PCM": 6.6}}], "free_energy's_parts_kJ_per_mol": {"ωB97M-V energy in a vacuum": -52.7, "ωB97M-V SMD solvation": 16.5, "B3LYP-D4 nuclear motion, with spin and symmetry": -1.0, "total with no outer waters": -37.3, "ωB97M-V change to the model with outer waters": 2.0, "total with 12 outer waters": -35.3}, "species": [{"species": "[NbO(OH)₃(H₂O)₂]", "spin": "singlet", "coordination_number": 6, "shape": "distorted octahedral", "opposite_each_other": ["H₂O and O", "H₂O and OH"], "bonds_to_the_centre": [{"donor": "O", "B3LYP-D4_lengths_Å": [1.738], "ωB97M-V_bond_orders": [1.81]}, {"donor": "OH", "B3LYP-D4_lengths_Å": [1.953, 1.971, 1.981], "ωB97M-V_bond_orders": [0.82, 0.78, 0.74]}, {"donor": "H₂O", "B3LYP-D4_lengths_Å": [2.306, 2.452], "ωB97M-V_bond_orders": [0.26, 0.17]}], "ωB97M-V_charges_e": {"Nb": 1.81, "OH, on average": -0.46, "O": -0.71, "H₂O, on average": 0.14}, "most_positive_proton": {"on": "O", "ωB97M-V_charge_e": 0.436, "B3LYP-D4_bond_length_Å": 0.971}, "ωB97M-V_levels_eV": {"highest filled": -10.739, "lowest empty": 0.61}, "ωB97M-V_dipole_D": 14.26, "ωB97M-V_SMD_solvation_energy_kJ_per_mol": -180.0, "CCSD_T1_diagnostic": 0.0206, "B3LYP-D4_zero_point_energy_kJ_per_mol": 235.9, "symmetry_number": 1, "searched": {"relaxations by the learned potential": 264, "constitutions ranked by DFT": 18, "forms that DFT began to relax": 6}, "other_forms": [{"form": "[NbO(OH)₃(H₂O)]", "spin": "singlet", "shape": "trigonal bipyramidal", "donors": {"O": 1, "OH": 3, "H₂O": 1}, "free_energy_above_it_with_no_outer_waters_kJ_per_mol": {"ωB97M-V": -0.7, "PBE0-D3(BJ)": -6.0, "r²SCAN-D4": 1.4, "LC-ωPBE-D3(BJ)": -3.2}}, {"form": "[NbO(OH)₃]", "spin": "singlet", "shape": "tetrahedral", "donors": {"OH": 3, "O": 1}, "free_energy_above_it_with_no_outer_waters_kJ_per_mol": {"ωB97M-V": -1.9, "PBE0-D3(BJ)": -12.2, "r²SCAN-D4": 1.2, "LC-ωPBE-D3(BJ)": -9.0}}], "forms_compared_with_outer_waters": {"about": "Each is from its own search, and as DFT left it. Their free energies are by ωB97M-V and the learned potential's vibrations, and are unsure by about 10 kJ/mol. ", "forms": [{"form": "[NbO(OH)₃(H₂O)₂]", "spin": "singlet", "shape": "octahedral", "donors": {"OH": 3, "O": 1, "H₂O": 2}, "free_energy_kJ_per_mol": 0}, {"form": "[NbO(OH)₃(H₂O)]", "spin": "singlet", "shape": "trigonal bipyramidal", "donors": {"OH": 3, "O": 1, "H₂O": 1}, "free_energy_kJ_per_mol": 29}]}, "its_clusters_with_outer_waters": [{"hydrogen_bonds_given_to_the_outer_waters": 7, "hydrogen_bonds_taken_from_them": 5, "ωB97M-V_charge_on_them_e": 0.13, "B3LYP-D4_bonds_to_the_centre_Å": {"O": [1.759], "OH": [1.932, 1.984, 1.989], "H₂O": [2.206, 2.498]}, "ωB97M-V_chemical_potential_less_that_with_no_outer_waters_kJ_per_mol": -8.4}, {"hydrogen_bonds_given_to_the_outer_waters": 7, "hydrogen_bonds_taken_from_them": 6, "ωB97M-V_charge_on_them_e": 0.07, "B3LYP-D4_bonds_to_the_centre_Å": {"O": [1.76], "OH": [1.939, 1.961, 2.013], "H₂O": [2.227, 2.421]}, "ωB97M-V_chemical_potential_less_that_with_no_outer_waters_kJ_per_mol": 0.2}]}, {"species": "C₄H₆O₆", "spin": "singlet", "the_ligands'_movable_protons_are_on": {"carboxyl O": 2, "alcohol O": 2}, "most_positive_proton": {"on": "O", "ωB97M-V_charge_e": 0.438, "B3LYP-D4_bond_length_Å": 0.977}, "ωB97M-V_most_negative_donor's_charge_e": -0.63, "ωB97M-V_levels_eV": {"highest filled": -10.452, "lowest empty": 0.773}, "ωB97M-V_dipole_D": 5.71, "ωB97M-V_SMD_solvation_energy_kJ_per_mol": -78.4, "CCSD_T1_diagnostic": 0.0147, "B3LYP-D4_zero_point_energy_kJ_per_mol": 299.2, "symmetry_number": 1, "searched": {"relaxations by the learned potential": 220, "constitutions ranked by DFT": 1, "forms that DFT began to relax": 5}, "its_clusters_with_outer_waters": [{"hydrogen_bonds_given_to_the_outer_waters": 3, "hydrogen_bonds_taken_from_them": 6, "ωB97M-V_charge_on_them_e": 0.05, "ωB97M-V_chemical_potential_less_that_with_no_outer_waters_kJ_per_mol": 4.9}, {"hydrogen_bonds_given_to_the_outer_waters": 4, "hydrogen_bonds_taken_from_them": 5, "ωB97M-V_charge_on_them_e": 0.13, "ωB97M-V_chemical_potential_less_that_with_no_outer_waters_kJ_per_mol": 5.6}, {"hydrogen_bonds_given_to_the_outer_waters": 3, "hydrogen_bonds_taken_from_them": 4, "ωB97M-V_charge_on_them_e": 0.14, "ωB97M-V_chemical_potential_less_that_with_no_outer_waters_kJ_per_mol": -3.9}]}, {"species": "[Nb(C₄H₄O₆)(OH)₃(H₂O)]", "spin": "singlet", "coordination_number": 6, "shape": "distorted octahedral", "opposite_each_other": ["H₂O and OH", "OH and alcohol O of C₄H₄O₆", "OH and carboxyl O of C₄H₄O₆"], "bonds_to_the_centre": [{"donor": "alcohol O of C₄H₄O₆", "B3LYP-D4_lengths_Å": [1.944], "ωB97M-V_bond_orders": [0.85]}, {"donor": "carboxyl O of C₄H₄O₆", "B3LYP-D4_lengths_Å": [2.126], "ωB97M-V_bond_orders": [0.47]}, {"donor": "OH", "B3LYP-D4_lengths_Å": [1.905, 1.906, 1.913], "ωB97M-V_bond_orders": [0.97, 0.96, 0.95]}, {"donor": "H₂O", "B3LYP-D4_lengths_Å": [2.321], "ωB97M-V_bond_orders": [0.25]}], "ωB97M-V_charges_e": {"Nb": 1.9, "C₄H₄O₆": -0.98, "OH, on average": -0.34, "H₂O": 0.1}, "the_ligands'_movable_protons_are_on": {"alcohol O": 1, "carboxyl O": 1}, "most_positive_proton": {"on": "O", "ωB97M-V_charge_e": 0.436, "B3LYP-D4_bond_length_Å": 0.97}, "ωB97M-V_levels_eV": {"highest filled": -10.226, "lowest empty": 0.442}, "ωB97M-V_dipole_D": 10.83, "ωB97M-V_SMD_solvation_energy_kJ_per_mol": -180.4, "CCSD_T1_diagnostic": 0.0193, "B3LYP-D4_zero_point_energy_kJ_per_mol": 412.2, "symmetry_number": 1, "searched": {"relaxations by the learned potential": 792, "constitutions ranked by DFT": 96, "forms that DFT began to relax": 17}, "other_forms": [{"form": "[NbO(C₄H₄O₆)(OH)(H₂O)₂]", "spin": "singlet", "shape": "octahedral", "donors": {"carboxyl O of C₄H₄O₆": 1, "alcohol O of C₄H₄O₆": 1, "H₂O": 2, "O": 1, "OH": 1}, "the_ligands'_movable_protons_are_on": {"alcohol O": 1, "carboxyl O": 1}, "free_energy_above_it_with_no_outer_waters_kJ_per_mol": {"ωB97M-V": 6.8, "PBE0-D3(BJ)": 10.7, "r²SCAN-D4": 15.4, "LC-ωPBE-D3(BJ)": 7.4}}, {"form": "[NbO(C₄H₅O₆)(OH)₂(H₂O)]", "spin": "singlet", "shape": "octahedral", "donors": {"carboxyl O of C₄H₅O₆": 1, "alcohol O of C₄H₅O₆": 1, "O": 1, "OH": 2, "H₂O": 1}, "the_ligands'_movable_protons_are_on": {"carboxyl O": 2, "alcohol O": 1}, "free_energy_above_it_with_no_outer_waters_kJ_per_mol": {"ωB97M-V": 14.7, "PBE0-D3(BJ)": 18.3, "r²SCAN-D4": 23.2, "LC-ωPBE-D3(BJ)": 15.8}}], "B3LYP-D4_harmonic_wavenumbers_cm⁻¹": "38 46 63 94 110 129 150 179 182 195 200 220 224 250 264 275 277 289 298 311 328 344 380 404 484 494 508 527 555 570 598 628 640 658 676 683 687 721 791 851 900 914 937 1001 1084 1150 1196 1221 1246 1292 1323 1334 1353 1390 1639 1701 1785 3067 3110 3409 3572 3776 3788 3796 3800 3803", "B3LYP-D4_atoms_Å": "Nb 0.000 0.000 0.000; O 1.451 -1.067 1.129; C 2.447 -0.432 1.670; O 3.321 -0.948 2.358; C 2.422 1.076 1.361; O 1.270 1.339 0.614; C 3.689 1.502 0.606; O 3.832 0.765 -0.601; C 3.625 3.001 0.294; O 3.515 3.847 1.158; O 3.696 3.321 -0.990; H 2.394 1.623 2.319; H 4.556 1.345 1.265; O -0.601 -1.771 -0.399; O -1.298 0.378 1.342; O 1.624 -0.489 -1.584; O -0.749 0.990 -1.446; H 4.703 0.340 -0.636; H 3.784 2.494 -1.514; H -0.181 -2.617 -0.179; H -2.069 -0.184 1.525; H 1.416 -0.262 -2.504; H 2.484 -0.051 -1.370; H -0.349 1.310 -2.270", "forms_compared_with_outer_waters": {"about": "Each is from its own search, and as DFT left it. Their free energies are by ωB97M-V and the learned potential's vibrations, and are unsure by about 10 kJ/mol. ", "forms": [{"form": "[Nb(C₄H₄O₆)(OH)₃(H₂O)]", "spin": "singlet", "shape": "octahedral", "donors": {"carboxyl O of C₄H₄O₆": 1, "alcohol O of C₄H₄O₆": 1, "OH": 3, "H₂O": 1}, "the_ligands'_movable_protons_are_on": {"alcohol O": 1, "carboxyl O": 1}, "free_energy_kJ_per_mol": 0}, {"form": "[NbO(C₄H₄O₆)(OH)(H₂O)₂]", "spin": "singlet", "shape": "octahedral", "donors": {"carboxyl O of C₄H₄O₆": 1, "alcohol O of C₄H₄O₆": 1, "H₂O": 2, "O": 1, "OH": 1}, "the_ligands'_movable_protons_are_on": {"alcohol O": 1, "carboxyl O": 1}, "free_energy_kJ_per_mol": 13}]}, "its_clusters_with_outer_waters": [{"hydrogen_bonds_given_to_the_outer_waters": 5, "hydrogen_bonds_taken_from_them": 3, "ωB97M-V_charge_on_them_e": 0.28, "B3LYP-D4_bonds_to_the_centre_Å": {"alcohol O of C₄H₄O₆": [1.964], "carboxyl O of C₄H₄O₆": [2.14], "OH": [1.882, 1.887, 1.919], "H₂O": [2.328]}, "ωB97M-V_chemical_potential_less_that_with_no_outer_waters_kJ_per_mol": -18.0}], "the_first_cluster's_B3LYP-D4_atoms_Å": "Nb 0.000 0.000 0.000; O 1.280 -1.241 1.183; C 2.486 -0.866 1.437; O 3.308 -1.544 2.060; C 2.802 0.540 0.897; O 1.657 1.023 0.258; C 4.016 0.537 -0.048; O 3.795 -0.211 -1.225; C 4.376 1.973 -0.443; O 4.549 2.866 0.363; O 4.501 2.174 -1.747; H 3.059 1.172 1.766; H 4.882 0.143 0.511; O -1.006 -1.631 -0.105; O -0.998 0.752 1.413; O 1.270 -1.111 -1.604; O -0.670 0.961 -1.472; H 4.266 -1.094 -1.176; H 4.317 1.316 -2.194; H -0.805 -2.477 0.385; H -1.793 0.286 1.821; H 0.863 -1.282 -2.492; H 2.162 -0.703 -1.707; H -0.426 1.055 -2.439; O -3.242 -3.150 1.799; H -2.319 -3.473 1.714; H -3.621 -3.268 0.897; O 0.597 -5.710 -0.468; H 1.165 -4.978 -0.809; H 0.320 -6.227 -1.238; O 2.471 -6.245 1.532; H 2.278 -7.029 2.068; H 1.784 -6.237 0.828; O 2.262 -3.554 -0.728; H 2.215 -3.493 0.240; H 1.829 -2.723 -1.036; O -0.115 -1.659 -3.858; H 0.134 -2.377 -4.459; H -0.971 -1.923 -3.436; O -0.092 1.075 -4.061; H 0.806 1.398 -4.228; H -0.043 0.098 -4.181; O -0.592 -3.887 1.291; H 0.204 -3.809 1.875; H -0.362 -4.603 0.660; O -3.058 -0.517 2.485; H -3.899 -0.109 2.229; H -3.134 -1.469 2.203; O 1.726 -3.878 2.813; H 2.329 -3.146 2.566; H 2.101 -4.693 2.408; O -4.261 -3.504 -0.780; H -3.628 -3.092 -1.411; H -4.275 -4.443 -1.017; O -2.388 -2.111 -2.362; H -1.893 -1.896 -1.526; H -2.903 -1.313 -2.557; O 4.836 -2.626 -1.045; H 5.247 -2.953 -1.860; H 3.967 -3.092 -0.980"}], "run_times": ["a search by a learned potential (OrbMol-v2, with a cheap continuum), with single points by B3LYP-D4 in C-PCM water in PySCF, 2 runs (3 to 17 atoms): 18 to 141 s each on 8 vCPUs (AMD EPYC).", "relaxation of the likeliest forms by B3LYP-D4 in C-PCM water, in PySCF, 3 runs (14 to 24 atoms): 191 to 844 s each on 8 vCPUs (AMD EPYC).", "a search by a learned potential (OrbMol-v2, with a cheap continuum), with single points and forces by B3LYP-D4 in C-PCM water in PySCF (17 atoms): 160 s on 8 vCPUs (Intel Xeon).", "relaxation of the likeliest forms by B3LYP-D4 in C-PCM water, in PySCF (3 atoms): 17 s on 4 vCPUs (AMD EPYC).", "vibrations by B3LYP-D4 in C-PCM water, in PySCF, 3 runs (3 to 11 atoms): 5 to 225 s each on 4 vCPUs (AMD EPYC).", "def2-TZVPD single points in PySCF, in four functionals in SMD water, and in ωB97M-V also in C-PCM and a vacuum, 9 runs (3 to 16 atoms): 11 to 437 s each on 4 vCPUs (AMD EPYC).", "vibrations by B3LYP-D4 in C-PCM water, in PySCF, 5 runs (14 to 24 atoms): 182 to 1,096 s each on 16 vCPUs (AMD EPYC).", "a search for forms with more bound waters by a learned potential (OrbMol-v2, with a cheap continuum), with single points by B3LYP-D4 in C-PCM water in PySCF, 2 runs (17 to 27 atoms): 50 to 160 s each on 8 vCPUs (AMD EPYC).", "a search of outer waters by a learned potential (OrbMol-v2, with a cheap continuum), 9 runs (44 to 60 atoms): 322 to 1,349 s each on 32 vCPUs (AMD EPYC, Intel Xeon).", "relaxation with outer waters by B3LYP-D4 in C-PCM water, in PySCF, 11 runs (44 to 52 atoms): 398 to 1,544 s each on 16 vCPUs (AMD EPYC, Intel Xeon).", "a search of outer waters by a learned potential (OrbMol-v2, with a cheap continuum), with a closed-shell stand-in for the centre, 6 runs (44 to 60 atoms): 892 to 1,871 s each on 32 vCPUs (AMD EPYC, Intel Xeon).", "def2-TZVPD single points in PySCF, in three functionals in SMD water, 7 runs (44 to 52 atoms): 698 to 1,120 s each on 16 vCPUs (AMD EPYC, Intel Xeon).", "vibrations with outer waters by B3LYP-D4 in C-PCM water, in PySCF, 13 runs (50 to 60 atoms): 1,294 to 4,311 s each on 32 vCPUs (AMD EPYC, Intel Xeon).", "a search by a learned potential (OrbMol-v2, with a cheap continuum), with single points by B3LYP-D4 in C-PCM water in PySCF, 2 runs (16 to 30 atoms): 230 to 701 s each on 16 vCPUs (AMD EPYC).", "relaxation of the likeliest forms by B3LYP-D4 in C-PCM water, in PySCF, 2 runs (27 atoms): 288 to 1,502 s each on 16 vCPUs (AMD EPYC, Intel Xeon).", "a search by a learned potential (OrbMol-v2, with a cheap continuum), with single points and forces by B3LYP-D4 in C-PCM water in PySCF, 2 runs (30 atoms): 638 to 791 s each on 16 vCPUs (AMD EPYC, Intel Xeon).", "def2-TZVPD single points in PySCF, in four functionals in SMD water, and in ωB97M-V also in C-PCM and a vacuum, 10 runs (24 to 27 atoms): 658 to 1,202 s each on 8 vCPUs (AMD EPYC, Intel Xeon).", "relaxation with outer waters by B3LYP-D4 in C-PCM water, in PySCF, 4 runs (60 atoms): 926 to 2,170 s each on 32 vCPUs (AMD EPYC, Intel Xeon).", "def2-TZVPD single points in PySCF, in three functionals in SMD water, 2 runs (60 atoms): 1,433 to 1,580 s each on 32 vCPUs (AMD EPYC, Intel Xeon)."]}